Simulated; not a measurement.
{"material": "amorphous SiO₂/largely crystalline HfO₂ with an oxide layer of 75% Nb and 25% Al", "family": "dipole layers between amorphous silica and largely crystalline hafnia", "design": {"dopant": "Nb", "codopant": "Al", "share": 25}, "added_cations_1e14_per_cm2": {"Al": 1.81, "Nb": 5.44}, "method": "Learned potentials made this structure. NEP89 quenched the two films, and PET-MAD relaxed them, and then, with every mass set to 25 u, melted the middle of the stack at 5000 K, held it at 3200 K for 4.5 ps, cooled it to 1400 K in 9 ps and then to 100 K, and relaxed it. r²SCAN at 500 eV (PAW, Γ point, dipole correction) then relaxed it for up to 12 steps, towards 0.12 eV/Å. Atoms tagged 0 stayed where the potentials put them, and those tagged 2 moved as one body. The undoped stacks' and crystalline oxides' values were calculated beforehand in the DFT code, with the same PAW files. A threshold shift is the vacuum step of a blank, which is the same stack with a layer of HfO₂, less this stack's.", "check_against_measurements": "This method missed its check: for six elements, differences between mean shifts were 0.32 V off, where 0.25 was allowed and predicting no change gives 0.44. That supports a large change's direction, and not its size. The other quantities are unchecked. Measured with Al alone, in other stacks: +40 mV for each 10¹⁴/cm² (Suarez-Segovia et al., IEEE Electron Device Letters), and +0.12 V for 0.56 nm of its oxide (Zheng et al., IEEE Transactions on Electron Devices, 2022). No measured shift was compared for Nb.", "limits": "There is no silicon channel, gate metal or fixed charge, and the layer was put at the interface by hand. The potentials have no explicit long-range electrostatics. PET-MAD's energies favour large dipoles more than r²SCAN's do, so it probably exaggerates differences between layers. The slab's free faces can set its gap. The melt's height is fixed by an assumed volume for each oxide, which the added thickness mostly repeats.", "note": "This is one small glass. Its step scatters from glass to glass by 0.6 to 1.2 V, depending on the layer, so only the mean of many is a prediction. A state's shares are as the DFT code divides it among the atoms, and another division would give other shares.", "zero_of_the_shifts": "The blank only adds HfO₂ to HfO₂, which should shift nothing, yet its vacuum step lies 0.26 ± 0.05 V from that of the stack with no layer, for an unknown cause. So the zero of these shifts is unsure by about that much, and those from the blank were mostly more negative than the measured ones. This layer's mean shift is negative from the blank and positive from the stack with no layer, so the calculation doesn't show which way it moves a threshold.", "threshold_shift_of_all_cells_V": {"mean": -0.023, "standard_error": 0.067, "cells": 127, "mean_from_the_stack_with_no_layer": 0.238}, "r2SCAN": {"vacuum_step_hafnia_less_silica_eV": -1.65, "slab_gap_eV": 3.616, "highest_filled_state_shares": {"O": 0.96, "Si": 0.0, "Hf": 0.04, "Nb": 0.01, "Al": 0.0}, "lowest_empty_state_shares": {"O": 0.29, "Si": 0.0, "Hf": 0.02, "Nb": 0.68, "Al": 0.0}, "threshold_shift_V": 0.916, "largest_force_left_eV_per_angstrom": 0.115, "dopants": {"Al": {"effective_coordination_number": 3.99, "oxygen_bond_angstrom": 1.766, "share_of_its_oxygens_on_Si": 0.12, "share_of_its_oxygens_on_Hf": 0.25}, "Nb": {"effective_coordination_number": 4.65, "oxygen_bond_angstrom": 1.915, "share_of_its_oxygens_on_Si": 0.2, "share_of_its_oxygens_on_Hf": 0.44}}, "Si_O_Si_bridges": 45, "oxygens_on_one_Si": 6, "O_O_bonds": 0}, "structure_from_the_learned_potentials": {"cell_angstrom": [10.5, 10.5, 30.0], "elements": "O O Si O O O O O O O Si O O O Si Si O O Si Si O O Si Si O O Si O Si Si O Si Si Si Si Si O Si Si O Si O Si O O O O O Si O O O O O O Si O O O O O O O Si O O Si O O O O O O Hf Hf Hf O O O Hf O O O O O Hf O O O Hf Hf Hf O O O Hf O O O O O Hf O O O O O O O Hf O O O O Hf O Hf O O Hf Hf O O O Hf O O O O O Hf O Hf Hf Hf Hf O Hf O O O Hf O Hf Nb O O O O Nb Nb Nb O Al Nb O O O O O O O O O O O Nb O Al O", "tags": "10100010110100101111011010000011100011111111101011110000100000100001011122112221211122111112122221211212212122121111121221112222222111121112222111111111111111111111111111", "positions_angstrom": [[8.457, 8.606, 10.3], [10.096, 2.97, 6.351], [1.024, 9.898, 11.588], [10.276, 7.886, 8.475], [8.275, 9.634, 7.831], [0.673, 5.413, 7.593], [8.178, 4.507, 10.751], [6.567, 9.819, 5.686], [1.074, 6.256, 10.028], [0.785, 0.846, 12.326], [7.968, 6.648, 6.7], [9.887, 3.996, 20.938], [10.433, 0.871, 7.896], [6.603, 4.826, 8.692], [6.264, 7.29, 12.434], [10.237, 1.318, 6.341], [4.675, 3.192, 13.475], [8.849, 1.97, 12.938], [7.819, 1.344, 11.857], [2.165, 5.583, 11.014], [8.426, 7.992, 5.844], [3.75, 2.042, 11.353], [5.083, 2.707, 12.023], [3.906, 7.888, 8.25], [3.363, 6.656, 11.213], [9.047, 0.356, 5.717], [1.273, 0.52, 8.727], [5.052, 3.951, 6.871], [8.095, 9.594, 6.218], [8.754, 8.41, 8.783], [5.601, 3.873, 11.013], [3.702, 8.244, 11.246], [3.14, 2.677, 9.994], [2.573, 0.771, 6.187], [4.541, 2.48, 7.322], [5.128, 10.182, 6.352], [2.799, 4.71, 14.7], [10.437, 2.242, 12.652], [8.696, 8.886, 11.852], [7.79, 7.828, 12.679], [6.657, 4.908, 10.356], [5.093, 8.4, 12.091], [1.911, 5.899, 14.013], [2.709, 4.217, 10.32], [1.534, 5.441, 12.504], [2.347, 10.496, 7.623], [6.28, 1.636, 12.143], [4.578, 6.407, 8.102], [9.17, 3.318, 10.267], [10.438, 3.17, 11.293], [6.336, 6.303, 11.142], [8.317, 1.913, 10.399], [7.896, 7.128, 8.269], [5.435, 1.147, 7.033], [3.135, 2.264, 6.526], [9.962, 4.317, 7.314], [7.978, 10.281, 12.09], [4.354, 2.448, 8.928], [2.32, 7.533, 8.012], [6.473, 6.124, 6.343], [8.878, 5.3, 6.59], [1.109, 0.936, 5.506], [4.021, 8.616, 9.697], [0.96, 6.769, 8.487], [9.624, 3.639, 8.76], [4.681, 8.892, 7.237], [5.628, 5.337, 7.494], [1.86, 1.87, 9.429], [3.78, 10.468, 5.428], [10.303, 8.928, 12.116], [0.427, 2.941, 14.003], [0.905, 10.043, 9.962], [5.782, 5.661, 22.562], [7.036, 2.159, 24.143], [8.582, 4.186, 19.37], [5.839, 2.276, 20.496], [8.505, 5.663, 22.748], [5.782, 2.16, 22.561], [5.744, 0.41, 24.518], [3.268, 7.11, 18.446], [5.743, 7.416, 24.518], [3.206, 8.918, 19.426], [1.994, 2.097, 18.89], [9.507, 7.302, 16.881], [0.49, 3.912, 24.51], [9.621, 7.412, 23.036], [4.766, 7.086, 16.892], [9.983, 7.425, 20.914], [7.684, 8.882, 19.705], [3.274, 0.487, 19.092], [8.622, 0.432, 19.221], [7.038, 9.158, 24.143], [4.587, 2.138, 18.93], [3.257, 2.162, 22.758], [5.785, 9.157, 22.56], [9.619, 3.912, 23.035], [0.49, 0.411, 24.51], [9.963, 5.608, 18.823], [8.506, 9.161, 22.75], [4.547, 3.904, 20.895], [7.02, 0.684, 20.394], [4.369, 7.414, 23.048], [9.514, 2.298, 19.062], [8.186, 7.41, 24.566], [2.931, 3.912, 24.57], [5.173, 7.47, 20.787], [5.743, 3.914, 24.518], [4.484, 5.53, 18.973], [8.184, 3.912, 24.562], [1.781, 9.16, 24.143], [1.865, 3.889, 20.576], [0.489, 7.411, 24.51], [5.34, 9.84, 18.319], [7.582, 6.115, 19.462], [5.867, 5.596, 20.427], [0.246, 9.65, 15.416], [0.638, 2.109, 20.405], [0.532, 5.656, 22.554], [0.24, 4.411, 16.622], [1.783, 5.659, 24.142], [7.038, 5.662, 24.143], [2.29, 7.014, 20.818], [4.56, 0.421, 20.888], [7.049, 3.541, 18.199], [9.62, 0.412, 23.037], [3.254, 9.164, 22.757], [2.93, 0.412, 24.572], [3.255, 5.663, 22.756], [0.529, 2.16, 22.556], [8.186, 0.41, 24.565], [4.37, 0.412, 23.049], [9.802, 0.451, 20.868], [9.117, 7.586, 19.04], [1.361, 8.752, 20.555], [5.845, 9.326, 20.353], [4.371, 3.914, 23.046], [7.12, 3.857, 20.737], [3.243, 3.778, 19.01], [8.451, 3.071, 15.66], [0.531, 9.157, 22.555], [8.502, 2.161, 22.749], [1.783, 2.161, 24.142], [2.929, 7.412, 24.571], [0.863, 5.634, 20.421], [4.485, 7.49, 15.134], [3.275, 3.45, 16.989], [5.794, 6.763, 13.934], [5.589, 3.859, 15.82], [5.614, 1.305, 15.824], [6.14, 10.185, 16.617], [3.799, 3.21, 15.229], [0.633, 6.192, 16.912], [7.393, 0.98, 17.542], [9.398, 9.032, 16.369], [1.508, 0.504, 15.878], [1.809, 0.278, 20.505], [1.963, 5.477, 18.526], [4.88, 9.276, 15.309], [2.954, 7.183, 14.046], [0.315, 1.708, 16.486], [2.481, 9.184, 11.839], [0.76, 7.842, 18.855], [7.666, 9.299, 16.016], [0.643, 6.265, 14.931], [2.534, 10.419, 17.264], [2.264, 7.199, 16.702], [6.885, 2.738, 16.534], [2.786, 1.546, 14.913], [10.215, 3.12, 15.588], [9.488, 9.566, 18.062]]}, "structure_after_r2SCAN": {"cell_angstrom": [10.5, 10.5, 30.0], "elements": "O O Si O O O O O O O Si O O O Si Si O O Si Si O O Si Si O O Si O Si Si O Si Si Si Si Si O Si Si O Si O Si O O O O O Si O O O O O O Si O O O O O O O Si O O Si O O O O O O Hf Hf Hf O O O Hf O O O O O Hf O O O Hf Hf Hf O O O Hf O O O O O Hf O O O O O O O Hf O O O O Hf O Hf O O Hf Hf O O O Hf O O O O O Hf O Hf Hf Hf Hf O Hf O O O Hf O Hf Nb O O O O Nb Nb Nb O Al Nb O O O O O O O O O O O Nb O Al O", "tags": "10100010110100101111011010000011100011111111101011110000100000100001011122112221211122111112122221211212212122121111121221112222222111121112222111111111111111111111111111", "positions_angstrom": [[8.446, 8.672, 10.292], [10.096, 2.97, 6.351], [1.07, 9.8, 11.546], [10.276, 7.886, 8.475], [8.275, 9.634, 7.831], [0.673, 5.413, 7.593], [8.219, 4.407, 10.759], [6.567, 9.819, 5.686], [1.085, 6.248, 10.023], [0.79, 0.736, 12.295], [7.968, 6.648, 6.7], [10.393, 3.664, 20.705], [10.433, 0.871, 7.896], [6.603, 4.826, 8.692], [6.327, 7.197, 12.41], [10.237, 1.318, 6.341], [5.077, 3.092, 13.426], [8.908, 2.005, 12.914], [7.941, 1.257, 11.835], [2.222, 5.564, 10.945], [8.426, 7.992, 5.844], [3.781, 2.057, 11.373], [5.223, 2.598, 11.921], [3.906, 7.888, 8.25], [3.431, 6.623, 11.112], [9.047, 0.356, 5.717], [1.273, 0.52, 8.727], [5.052, 3.951, 6.871], [8.095, 9.594, 6.218], [8.754, 8.41, 8.783], [5.664, 3.793, 10.936], [3.777, 8.205, 11.225], [3.156, 2.657, 9.998], [2.573, 0.771, 6.187], [4.541, 2.48, 7.322], [5.128, 10.182, 6.352], [3.129, 4.6, 14.53], [10.517, 2.177, 12.607], [8.771, 8.81, 11.851], [7.854, 7.744, 12.645], [6.717, 4.848, 10.333], [5.178, 8.324, 12.059], [2.204, 5.808, 13.906], [2.744, 4.207, 10.241], [1.667, 5.362, 12.452], [2.347, 10.496, 7.623], [6.359, 1.454, 11.92], [4.578, 6.407, 8.102], [9.242, 3.25, 10.264], [10.532, 3.127, 11.265], [6.399, 6.234, 11.109], [8.479, 1.793, 10.379], [7.896, 7.128, 8.269], [5.435, 1.147, 7.033], [3.135, 2.264, 6.526], [9.962, 4.317, 7.314], [8.187, 10.234, 12.237], [4.354, 2.448, 8.928], [2.32, 7.533, 8.012], [6.473, 6.124, 6.343], [8.878, 5.3, 6.59], [1.109, 0.936, 5.506], [4.063, 8.629, 9.684], [0.96, 6.769, 8.487], [9.624, 3.639, 8.76], [4.681, 8.892, 7.237], [5.628, 5.337, 7.494], [1.87, 1.845, 9.458], [3.78, 10.468, 5.428], [10.388, 8.773, 12.05], [0.621, 2.821, 13.933], [0.936, 9.994, 9.931], [6.308, 5.339, 22.323], [7.562, 1.837, 23.904], [9.055, 3.816, 19.196], [6.39, 1.987, 20.189], [9.031, 5.341, 22.51], [6.308, 1.838, 22.322], [6.27, 0.088, 24.279], [3.854, 6.788, 18.358], [6.269, 7.094, 24.279], [3.676, 8.63, 19.22], [2.461, 1.79, 18.671], [9.946, 6.951, 16.75], [1.016, 3.59, 24.271], [10.147, 7.089, 22.797], [5.358, 7.027, 16.92], [10.491, 7.13, 20.662], [8.135, 8.547, 19.465], [3.756, 0.18, 18.854], [9.102, 0.083, 19.002], [7.564, 8.836, 23.904], [5.039, 1.819, 18.663], [3.783, 1.84, 22.518], [6.311, 8.834, 22.321], [10.145, 3.589, 22.796], [1.016, 0.089, 24.272], [10.448, 5.265, 18.654], [9.032, 8.838, 22.51], [5.077, 3.559, 20.661], [7.525, 0.348, 20.204], [4.895, 7.092, 22.809], [9.99, 1.957, 18.853], [8.712, 7.088, 24.327], [3.457, 3.59, 24.331], [5.641, 7.142, 20.501], [6.269, 3.592, 24.279], [5.016, 5.15, 18.751], [8.71, 3.589, 24.323], [2.307, 8.838, 23.904], [2.37, 3.559, 20.403], [1.015, 7.089, 24.272], [5.775, 9.594, 18.13], [8.051, 5.75, 19.178], [6.384, 5.263, 20.206], [0.684, 9.339, 15.233], [1.129, 1.77, 20.175], [1.058, 5.333, 22.315], [0.81, 4.151, 16.524], [2.309, 5.337, 23.903], [7.564, 5.339, 23.904], [2.779, 6.726, 20.593], [5.061, 0.138, 20.646], [7.371, 2.94, 18.316], [10.146, 0.09, 22.798], [3.78, 8.842, 22.518], [3.456, 0.09, 24.334], [3.781, 5.341, 22.517], [1.055, 1.837, 22.316], [8.712, 0.088, 24.326], [4.896, 0.09, 22.81], [10.318, 0.095, 20.63], [9.551, 7.231, 18.824], [1.828, 8.448, 20.292], [6.314, 9.034, 20.12], [4.897, 3.592, 22.807], [7.673, 3.587, 20.646], [3.718, 3.459, 18.844], [8.838, 2.955, 15.835], [1.057, 8.835, 22.316], [9.028, 1.838, 22.51], [2.309, 1.839, 23.903], [3.455, 7.09, 24.332], [1.362, 5.304, 20.212], [4.661, 7.272, 15.19], [3.585, 3.255, 16.82], [5.893, 6.585, 13.878], [5.908, 3.433, 15.837], [6.244, 0.892, 15.542], [6.602, 9.777, 16.4], [4.058, 3.049, 15.066], [1.153, 5.926, 16.839], [7.863, 0.566, 17.354], [9.858, 8.658, 16.176], [1.889, 0.24, 15.673], [2.302, -0.035, 20.28], [2.486, 5.183, 18.388], [5.13, 9.041, 15.196], [3.196, 7.099, 13.916], [0.678, 1.405, 16.32], [2.544, 9.134, 11.816], [1.273, 7.465, 18.557], [8.121, 8.887, 15.819], [0.992, 6.132, 14.913], [2.932, 10.149, 17.036], [2.947, 6.814, 16.514], [7.243, 2.351, 16.493], [3.122, 1.383, 14.724], [10.582, 2.901, 15.575], [9.984, 9.215, 17.862]]}, "run_times": ["melt and quench of 2 cells with the learned potential PET-MAD, 64 runs (170 atoms): 2,141 to 6,332 s each on 4 vCPUs (AMD EPYC, Intel Xeon).", "r²SCAN relaxation, 128 runs (170 atoms): 119 to 1,205 s each on 16 vCPUs (AMD EPYC, Intel Xeon).", "HSE06 single point, 4 runs (170 atoms): 407 to 812 s each on 16 vCPUs (AMD EPYC)."]}